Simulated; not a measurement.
{"formula": "Y2BeO4", "space_group": "Pnma", "property": "spin–orbit splittings at the band edges", "method": {"name": "r²SCAN with spin–orbit coupling", "program": "dft", "known_error": "In our tests on 11 semiconductors with no atom heavier than tellurium, r²SCAN's split-off energies were typically 5% under the measured ones (in Carrier and Wei, arXiv:cond-mat/0403409), while its gaps are usually too narrow, and its spin splittings have had only one test against measurement (Sakano et al., arXiv:1205.3005)."}, "notes": ["The bands, and so the gap, were made self-consistent with spin–orbit coupling, with no atom moved.", "The crystal has an inversion, which with time reversal keeps every level twofold, so no band's spins are split.", "The remaining notes are on the crystal's structure and ground state.", "The gap in r²SCAN is typically 20 to 30% too narrow, by our tests."], "structure": {"cell": {"a": 10.402, "b": 3.535, "c": 9.884}, "sites": [["Y", "4c", 0.0902, 0.25, 0.1769], ["Y", "4c", 0.1165, 0.25, 0.5887], ["Be", "4c", 0.1951, 0.25, 0.8741], ["O", "4c", 0.0142, 0.25, 0.3853], ["O", "4c", 0.0467, 0.25, 0.8511], ["O", "4c", 0.2502, 0.25, 0.0176], ["O", "4c", 0.279, 0.25, 0.7446]], "relaxed_in": "r²SCAN", "starting_structure": "a measured one from the Crystallography Open Database"}, "values": {"r²SCAN_gap_without_the_coupling_eV": 4.73, "r²SCAN_gap_with_the_coupling_eV": 4.73, "valence_top_at": "Γ", "conduction_bottom_at": "Γ", "valence_spin_splitting_meV": 0, "valence_spin_splitting_coefficient_α_eV_Å": 0, "conduction_spin_splitting_meV": 0, "conduction_spin_splitting_coefficient_α_eV_Å": 0}, "ground_state": {"method": "r²SCAN", "program": "dft", "energy_above_hull_meV_per_atom": 29, "magnetic_order": "none"}, "notes_on_the_results": {"notes": ["Without the coupling, neither edge is a threefold level that lies clear of the other bands, so no split-off energy is given."]}, "run_times": {"this_property": ["r²SCAN+SOC single point with band energies (28 atoms, 32 k-points, with a search for the band edges over many further k-points): 30 s on 16 vCPUs (AMD EPYC)."]}}